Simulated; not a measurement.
{"series": "Permittivity and gap: perovskite CaTiO₃ with 1 M for Ti and 1 N for O in 8 formula units, in the lowest arrangement found, stress-free", "what_changes": "M", "about": "These values are gathered from the members' own records, and the series may have further members that aren't given here. A pair of members is compared in the methods that have both. The methods disagree on it if two put it in opposite orders, each by more than any stated margin, and it's otherwise too close to tell if one is within that margin. Signs are counted likewise. A percentage is null where the mean size is within the margin. Agreement between methods doesn't show that they're right.", "quantities": [{"quantity": "1000 over the mean static permittivity", "methods_and_checks": ["DFT in VASP at 0 K, in small ordered cells, from structures that the learned potential PET-MAD proposed. Each functional has its own relaxations. A ferroelectric cell's permittivity is that of one frozen domain. So a dopant or strain that makes it more polar can lower it here, and yet raise it at room temperature, by bringing the Curie point nearer. No such permittivity has a check against measurements. Of the checks against measurements that bear on such cells, r²SCAN+rVV10 passed 2 and missed 3, as the members' records say. It missed the check of changes with doping and alloying. A doped cell is one arrangement in one shape of cell, either of which can decide the sign of a change. Undoped CaTiO₃'s permittivity in r²SCAN+rVV10 is about 290 to 590 along its axes, against a measured 170 at room temperature (quoted by Železný and others)."], "members": [{"member": "Nb", "note": "By formal charges, its ions' shifts give a polarisation in µC/cm² of 11.7 in r²SCAN+rVV10, 12.5 in PBEsol and 6.2 in the LDA. Its own record lists a doubt.", "r²SCAN+rVV10": 6.6, "PBEsol": 6.7, "LDA": 5.2}, {"member": "Ta", "note": "By formal charges, its ions' shifts give a polarisation in µC/cm² of 6.4 in r²SCAN+rVV10, 8 in PBEsol and 2.2 in the LDA. Its own record lists a doubt.", "r²SCAN+rVV10": 4.8, "PBEsol": 4.5}]}, {"quantity": "the permittivity between fields of ±1 MV/cm along the most polarisable axis", "methods_and_checks": ["DFT in VASP at 0 K, in small ordered cells, from structures that the learned potential PET-MAD proposed. Each functional has its own relaxations. Of the checks against measurements that bear on such cells, r²SCAN+rVV10 passed none and missed 1, as the members' records say. A doped cell is one arrangement in one shape of cell, either of which can decide the sign of a change."], "members": [{"member": "Nb", "note": "Its own record lists a doubt.", "r²SCAN+rVV10": 146.0, "PBEsol": 155.0, "LDA": 127.0}, {"member": "Ta", "note": "The field switches it in r²SCAN+rVV10 and PBEsol. Its own record lists a doubt.", "r²SCAN+rVV10": 158.0, "PBEsol": 169.0}]}, {"quantity": "the gap, in eV", "methods_and_checks": ["DFT in VASP at 0 K, in small ordered cells, from structures that the learned potential PET-MAD proposed. Each functional has its own relaxations, but for the hybrids and any G₀W₀, which are on the r²SCAN+rVV10 structures. Of the checks against measurements that bear on such cells, HSE06 passed 1 and missed none, as the members' records say. A doped cell is one arrangement in one shape of cell, either of which can decide the sign of a change."], "members": [{"member": "Nb", "note": "Its own record lists a doubt.", "r²SCAN+rVV10": 2.39, "PBEsol": 2.03, "LDA": 1.84, "HSE06": 3.5, "dielectric-dependent hybrid": 3.43}, {"member": "Ta", "note": "Its own record lists a doubt.", "r²SCAN+rVV10": 2.3, "PBEsol": 1.96, "LDA": 1.8, "HSE06": 3.32, "dielectric-dependent hybrid": 3.3}], "agreement": {"margin": 0.02, "all methods": {"on_each_member's_sign": {"agree": 2, "disagree": 0}, "on_each_pair's_order": {"agree": 1, "disagree": 0}}, "PBEsol against r²SCAN+rVV10": {"on_each_member's_sign": {"agree": 2, "disagree": 0}, "on_each_pair's_order": {"agree": 1, "disagree": 0}, "mean_difference": -0.35, "mean_absolute_difference_as_percent_of_the_mean_size": 14.9, "mean_absolute_difference_in_changes_between_members_as_percent_of_their_mean_size": 22.2}, "LDA against r²SCAN+rVV10": {"on_each_member's_sign": {"agree": 2, "disagree": 0}, "on_each_pair's_order": {"agree": 1, "disagree": 0}, "mean_difference": -0.525, "mean_absolute_difference_as_percent_of_the_mean_size": 22.4, "mean_absolute_difference_in_changes_between_members_as_percent_of_their_mean_size": 55.6}, "HSE06 against r²SCAN+rVV10": {"on_each_member's_sign": {"agree": 2, "disagree": 0}, "on_each_pair's_order": {"agree": 1, "disagree": 0}, "mean_difference": 1.06, "mean_absolute_difference_as_percent_of_the_mean_size": 45.4, "mean_absolute_difference_in_changes_between_members_as_percent_of_their_mean_size": 100.0}, "dielectric-dependent hybrid against r²SCAN+rVV10": {"on_each_member's_sign": {"agree": 2, "disagree": 0}, "on_each_pair's_order": {"agree": 1, "disagree": 0}, "mean_difference": 1.02, "mean_absolute_difference_as_percent_of_the_mean_size": 43.5, "mean_absolute_difference_in_changes_between_members_as_percent_of_their_mean_size": 44.4}}}]}